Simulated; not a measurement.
{"formula": "CdSe", "space_group": "P6_3mc", "property": "point defect", "of": {"defect": "N on Se's site", "site": ["Se", "2b", "1/3", "2/3", 0.4379]}, "method": {"name": "HSE06 supercell at one k-point, with the atoms held where r²SCAN+rVV10 left them after a search in PBEsol, and corrected for its size", "program": "VASP 6.6.1, with our DFT code for the band gap and the permittivities, and pydefect 0.10.1 for the correction", "known_error": "Only two deep acceptors' levels were checked, which were 0.06 and 0.13 eV deeper than measured."}, "notes": ["Charges from +3 to −1 were calculated, in a supercell of 56 atoms whose images lie 11.4 Å apart. There, at one mean-value k-point, away from Γ, VASP relaxed 15 defect structures with PBEsol, and then, with r²SCAN+rVV10, the best at each charge that the defect held. A relaxation stops, often at its first step in the second functional, once it is predicted to gain under 4 meV more in the first or 8 meV in the second, and that gain is counted. One that runs out of steps may have up to 50 meV left. The size correction (after Kumagai and Oba) uses a static permittivity of 9.7 to 9.9 by axis. Of two sites it is on the one that is lowest at a charge of −1, by 0.01 eV in PBEsol. Its other charges were started only there, and on another site its levels may differ.", "The remaining notes are on the crystal's structure and ground state.", "A crystal with this formula and space group has been made, but this one began from another, predicted structure, and needn't have the same arrangement of atoms."], "caution": "Some of these results are doubtful; see the notes after them.", "structure": {"cell": {"a": 4.316, "c": 14.081}, "sites": [["Cd", "2a", 0, 0, 0], ["Cd", "2b", "1/3", "2/3", 0.2501], ["Se", "2a", 0, 0, 0.1877], ["Se", "2b", "1/3", "2/3", 0.4379]], "relaxed_in": "r²SCAN+rVV10", "starting_structure": "a calculated one from the Open Quantum Materials Database"}, "values": {"host_band_gap_eV": 1.55, "stable_charges": null, "transition_levels": [{"charges": "+2/-1", "above_valence_band_eV": null, "below_conduction_band_eV": null}]}, "ground_state": {"method": "r²SCAN+rVV10", "program": "our DFT code", "energy_above_hull_meV_per_atom": 0, "magnetic_order": "none"}, "notes_on_the_results": {"notes": ["VASP then ran HSE06 on four of the defect's structures and on the perfect cell, with the atoms held. Those are the states that were stable in r²SCAN or might become so, and the hybrid hasn't tested any other charge. The valence-band top is the perfect cell's highest level, moved by r²SCAN's step from its k-point to the true top, and the gap of 1.6 eV is HSE06's by our DFT code.", "The study in r²SCAN has these doubts. The closed shell at a charge of +1 came out unstable beside a stable open one, from whose structure it wasn't started. So a lower form or spin of it may have been missed, and its energy and levels aren't settled. Whether a charge more positive than 0 is stable isn't known, since that turns on an energy that this method can't give. The hybrid ran only on its structures, so a level beside a charge of +1 isn't settled here either.", "As the Fermi level rises through the gap, the defect's charge seems to go from +2 to −1. (+2/−1) isn't settled, and came out 0.24 eV above the valence-band top and 1.32 eV below the conduction-band bottom. It takes more than one electron at once (negative U), and there the charge +1 lies 0.79 eV higher and 0 lies 0.04 eV higher.", "Counting from the valence-band top, the study from r²SCAN+rVV10's energies, in the same gap, has (+2/0) not settled; (0/−1) not settled. Not all of that study's levels are settled.", "At a charge of −1, it has 4 Cd at 2.18 Å, where Se had 4 Cd at 2.64 Å. At a charge of +2, with one unpaired electron and 83% of the atoms' spin on one N, it has 1 Se at 1.85 Å and 2 Cd at 2.16 to 2.34 Å, where Se had 4 Cd at 2.64 Å (of which 2 Cd are now 5.03 Å away), and lies 2.4 Å off the site.", "That near the valence-band top, and at so high a charge, (+2/−1) may not lie in the gap at all, given the error of the correction for the cell's size.", "At a charge of +2 it has moved so far that it is really an interstitial beside a vacancy. Only the nearest neighbours are listed, so longer bonds may be left out.", "The remaining notes are on the crystal's structure and ground state.", "At its size, the gap in r²SCAN+rVV10 is typically 20 to 40% too narrow, by our tests, and can be under half the real one."]}, "run_times": {"this_property": ["Our DFT code, r²SCAN single point, 2 runs (8 atoms): 8 s (54 k-points) and 14 s (243 k-points) on 4 vCPUs (AMD EPYC).", "Our DFT code, r²SCAN single point with band energies, 3 runs (8 atoms): from 9 s (54 k-points, bands at 3 k-points) to 13 s (54 k-points, bands at 46 k-points) on 4 vCPUs (AMD EPYC), summing to 34 s.", "Our DFT code, HSE06 single point (8 atoms, 98 k-points): 45 s on 16 vCPUs (AMD EPYC).", "Our DFT code, r²SCAN DFPT Γ-point phonons, permittivity and Born charges with their ground state (8 atoms, 147 k-points, 400-point k-mesh for the density and further k-points of its own for the field's response): 86 s on 16 vCPUs (AMD EPYC).", "pydefect, finite-size charge corrections, 23 runs: 2 to 4 s each on 4 vCPUs, summing to 55 s.", "Its runs, timed or not, include those on the perfect crystal, and the semilocal search for the defect's structures."]}}